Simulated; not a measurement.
{"material": "amorphous SiO₂/largely crystalline HfO₂ with an oxide layer of 50% In and 50% La, at 10.9×10¹⁴ cations/cm²", "family": "thinner and thicker dipole layers between amorphous silica and largely crystalline hafnia", "design": {"dopant": "In", "codopant": "La", "share": 50, "cations": 12}, "added_cations_1e14_per_cm2": {"In": 5.44, "La": 5.44}, "method": "Learned potentials made this structure. NEP89 quenched the two films, and PET-MAD relaxed them, and then, with every mass set to 25 u, melted the middle of the stack at 5000 K, held it at 3200 K for 4.5 ps, cooled it to 1400 K in 9 ps and then to 100 K, and relaxed it. r²SCAN at 500 eV (PAW, Γ point, dipole correction) then relaxed it for up to 12 steps, towards 0.12 eV/Å. Atoms tagged 0 stayed where the potentials put them, and those tagged 2 moved as one body. The undoped stacks' and crystalline oxides' values were calculated beforehand in the DFT code, with the same PAW files. A threshold shift is the vacuum step of a blank, which is the same stack with a layer of HfO₂, less this stack's. The blank's layer has as many cations as this one. What HSE06 adds to the blank is taken from a blank with eight. No cell was tested for whether bonds still join the silica to the hafnia.", "check_against_measurements": "At this dose the method failed its check. With La, Al and Y, mean shifts from the blank were 0.37 V off, where predicting no shift gives 0.29, though the three came out in the measured order. From the stack with no layer, which wasn't the check's zero, they were 0.20 V off. The measured values were interpolated or scaled from other doses, and the other elements and quantities are unchecked at this one. No measured shift was compared for In. Measured with La alone, in other stacks: −55 mV for each 10¹⁴/cm² (Suarez-Segovia et al., IEEE Electron Device Letters), and −0.35 V from a cap of unknown dose (Sato et al., VLSI Symposium 2008).", "limits": "There is no silicon channel, gate metal or fixed charge, and the layer was put at the interface by hand. The potentials have no explicit long-range electrostatics. PET-MAD's energies favour large dipoles more than r²SCAN's do, so it probably exaggerates differences between layers. The slab's free faces can set its gap. The melt's height is fixed by an assumed volume for each oxide, which the added thickness mostly repeats.", "note": "This is one small glass. Its step scatters from glass to glass by 0.6 to 1.2 V, depending on the layer, so only the mean of many is a prediction. A state's shares are as the DFT code divides it among the atoms, and another division would give other shares.", "zero_of_the_shifts": "The blank only adds HfO₂ to HfO₂, which should shift nothing, yet its vacuum step lies 0.41 ± 0.05 V from that of the stack with no layer, for an unknown cause. So the zero of these shifts is unsure by about that much, and those from the blank were mostly more negative than the measured ones.", "threshold_shift_of_all_cells_V": {"mean": -0.712, "standard_error": 0.066, "cells": 126, "mean_from_the_stack_with_no_layer": -0.309}, "r2SCAN": {"vacuum_step_hafnia_less_silica_eV": -0.72, "slab_gap_eV": 3.37, "highest_filled_state_shares": {"O": 0.95, "Si": 0.0, "Hf": 0.04, "In": 0.0, "La": 0.0}, "lowest_empty_state_shares": {"O": 0.59, "Si": 0.02, "Hf": 0.03, "In": 0.27, "La": 0.09}, "threshold_shift_V": -0.717, "largest_force_left_eV_per_angstrom": 0.994, "dopants": {"In": {"effective_coordination_number": 4.92, "oxygen_bond_angstrom": 2.149, "share_of_its_oxygens_on_Si": 0.25, "share_of_its_oxygens_on_Hf": 0.5}, "La": {"effective_coordination_number": 5.39, "oxygen_bond_angstrom": 2.422, "share_of_its_oxygens_on_Si": 0.24, "share_of_its_oxygens_on_Hf": 0.56}}, "Si_O_Si_bridges": 44, "oxygens_on_one_Si": 8, "O_O_bonds": 0}, "structure_from_the_learned_potentials": {"cell_angstrom": [10.5, 10.5, 30.0], "elements": "O O O O Si O Si O O O O O Si O O Si Si Si O Si Si O O O Si O Si O O Si O O O Si O O O O O Si Si O O Si O O O O O Si Si O O O O O O Si Si O Si O O O Si Si O O Si O O Si O Hf Hf O O O O O O O O O O O O Hf O O Hf Hf O O O Hf Hf O O Hf O Hf Hf O Hf Hf Hf Hf O O Hf O Hf O O O O O O O O O O Hf O O O O Hf Hf Hf Hf O O O O Hf O Hf O O Hf O O In La O O O O O La O In O O O O La La O O O O In La O O O La In In O In", "tags": "010011110010000101000110111100010010000011101100100010111111000110101101212112222211122112221222111211121121112222121111211121222112122222212111111111111111111111111111111111", "positions_angstrom": [[7.958, 3.794, 7.364], [6.015, 8.331, 9.743], [5.118, 6.359, 5.063], [9.864, 5.05, 5.813], [3.003, 9.414, 9.344], [0.891, 3.223, 9.662], [3.718, 4.713, 10.432], [4.787, 5.635, 19.23], [9.252, 0.925, 7.515], [0.346, 1.408, 5.382], [4.745, 3.779, 11.352], [6.62, 9.999, 7.377], [1.799, 3.466, 8.326], [5.679, 4.941, 7.152], [5.818, 0.955, 5.204], [0.962, 3.916, 11.148], [1.825, 1.175, 6.059], [4.952, 9.859, 12.666], [1.164, 7.209, 6.27], [4.845, 2.131, 5.755], [5.746, 4.946, 5.52], [6.416, 3.717, 9.414], [6.996, 2.38, 11.584], [1.703, 10.051, 6.065], [0.575, 9.679, 10.736], [5.157, 8.216, 12.258], [8.752, 5.746, 11.479], [7.321, 4.926, 11.589], [5.318, 7.782, 7.393], [0.31, 5.913, 6.844], [3.46, 8.271, 5.718], [9.458, 9.186, 14.532], [8.858, 8.914, 8.544], [5.643, 9.071, 8.326], [3.425, 8.224, 10.333], [2.117, 8.838, 8.144], [7.311, 4.863, 5.055], [4.976, 3.59, 5.003], [1.847, 2.175, 7.347], [2.095, 8.552, 6.545], [9.548, 7.573, 9.157], [8.938, 6.599, 12.828], [7.602, 0.564, 9.701], [9.296, 1.217, 5.885], [10.108, 4.812, 11.381], [3.276, 3.963, 9.019], [4.357, 10.012, 8.644], [9.771, 6.56, 7.87], [8.634, 6.681, 10.156], [6.4, 3.652, 7.836], [5.002, 7.804, 5.793], [8.697, 2.614, 5.309], [0.266, 8.169, 10.117], [8.28, 0.032, 5.336], [10.058, 0.201, 10.01], [3.469, 10.396, 12.872], [4.657, 6.07, 10.439], [8.911, 0.04, 8.866], [7.168, 0.791, 11.269], [2.275, 4.98, 11.173], [6.719, 10.214, 5.74], [3.318, 1.574, 5.482], [5.481, 2.404, 7.265], [0.528, 9.562, 12.36], [0.432, 9.725, 14.007], [8.514, 4.124, 5.867], [2.018, 10.301, 10.257], [6.064, 8.851, 5.115], [6.368, 3.734, 11.012], [5.746, 10.225, 14.06], [1.253, 4.799, 7.577], [4.879, 7.661, 10.725], [6.243, 2.332, 23.173], [0.911, 7.563, 19.577], [7.708, 2.33, 24.566], [9.801, 6.141, 15.478], [10.112, 4.104, 21.251], [0.99, 5.833, 23.176], [0.991, 9.337, 23.173], [0.993, 2.336, 23.183], [8.966, 9.346, 22.975], [3.754, 7.586, 24.932], [7.578, 0.623, 21.073], [2.342, 2.758, 15.977], [7.538, 5.389, 19.047], [6.56, 4.078, 24.995], [3.718, 9.347, 22.977], [0.905, 0.556, 19.623], [7.538, 4.036, 21.153], [3.753, 4.085, 24.943], [5.13, 7.581, 23.466], [7.713, 5.83, 24.565], [4.821, 7.563, 21.263], [1.316, 7.585, 24.985], [8.969, 2.334, 22.984], [5.124, 0.583, 23.465], [6.084, 4.04, 19.662], [4.892, 9.52, 19.278], [3.391, 0.208, 16.271], [10.374, 0.586, 23.468], [2.33, 4.046, 21.0], [8.692, 9.327, 20.873], [3.59, 9.289, 20.818], [6.566, 7.581, 24.991], [3.513, 5.849, 20.833], [6.14, 0.595, 19.585], [7.713, 9.334, 24.562], [3.439, 2.314, 20.91], [8.135, 7.24, 17.229], [0.194, 4.004, 17.489], [2.463, 5.833, 24.562], [6.24, 9.332, 23.176], [2.461, 2.334, 24.57], [9.0, 4.085, 24.939], [2.119, 5.766, 19.133], [1.309, 0.583, 24.994], [10.069, 5.84, 19.292], [2.351, 7.555, 21.004], [7.639, 7.56, 20.778], [7.21, 9.196, 15.844], [9.0, 0.582, 24.94], [10.12, 7.527, 21.301], [4.861, 4.092, 21.328], [8.686, 5.807, 20.847], [6.557, 0.583, 24.991], [7.872, 4.378, 16.361], [3.751, 0.586, 24.939], [1.312, 4.087, 24.997], [10.378, 7.586, 23.463], [8.726, 2.327, 20.871], [9.163, 5.47, 17.326], [10.377, 4.082, 23.471], [10.117, 0.57, 21.326], [8.967, 5.836, 22.979], [9.005, 7.587, 24.932], [3.72, 5.831, 22.979], [2.462, 9.338, 24.56], [3.718, 2.338, 22.984], [5.125, 4.079, 23.47], [10.142, 9.313, 19.468], [6.242, 5.829, 23.18], [0.843, 4.023, 19.546], [2.361, 0.583, 21.048], [2.205, 2.306, 19.056], [5.213, 9.695, 16.162], [0.94, 6.468, 13.912], [1.233, 2.934, 12.368], [7.367, 2.405, 19.121], [4.195, 7.907, 16.84], [1.476, 8.7, 14.727], [5.822, 0.904, 17.362], [7.865, 7.089, 14.799], [7.572, 9.64, 19.034], [2.237, 9.083, 16.887], [2.191, 9.326, 19.199], [2.539, 5.648, 14.984], [5.117, 3.674, 17.207], [4.893, 0.569, 21.33], [3.356, 5.465, 16.97], [6.231, 7.556, 18.876], [0.658, 0.764, 14.482], [10.161, 2.261, 19.443], [4.816, 2.288, 19.44], [8.178, 0.229, 12.379], [0.346, 2.129, 16.439], [9.211, 9.391, 17.235], [0.752, 7.772, 17.513], [8.635, 1.407, 15.996], [0.643, 0.374, 17.512], [2.617, 1.799, 13.758], [7.06, 2.597, 16.934], [7.884, 0.17, 14.389], [5.682, 0.149, 11.439], [3.773, 1.997, 17.411]]}, "structure_after_r2SCAN": {"cell_angstrom": [10.5, 10.5, 30.0], "elements": "O O O O Si O Si O O O O O Si O O Si Si Si O Si Si O O O Si O Si O O Si O O O Si O O O O O Si Si O O Si O O O O O Si Si O O O O O O Si Si O Si O O O Si Si O O Si O O Si O Hf Hf O O O O O O O O O O O O Hf O O Hf Hf O O O Hf Hf O O Hf O Hf Hf O Hf Hf Hf Hf O O Hf O Hf O O O O O O O O O O Hf O O O O Hf Hf Hf Hf O O O O Hf O Hf O O Hf O O In La O O O O O La O In O O O O La La O O O O In La O O O La In In O In", "tags": "010011110010000101000110111100010010000011101100100010111111000110101101212112222211122112221222111211121121112222121111211121222112122222212111111111111111111111111111111111", "positions_angstrom": [[7.958, 3.794, 7.364], [5.987, 8.28, 9.724], [5.118, 6.359, 5.063], [9.864, 5.05, 5.813], [3.018, 9.398, 9.328], [0.905, 3.058, 9.608], [3.686, 4.627, 10.451], [4.743, 4.239, 18.769], [9.252, 0.925, 7.515], [0.346, 1.408, 5.382], [4.726, 3.657, 11.328], [6.62, 9.999, 7.377], [1.799, 3.466, 8.326], [5.679, 4.941, 7.152], [5.818, 0.955, 5.204], [0.824, 3.821, 11.037], [1.825, 1.175, 6.059], [4.97, 9.779, 12.644], [1.164, 7.209, 6.27], [4.845, 2.131, 5.755], [5.746, 4.946, 5.52], [6.425, 3.643, 9.411], [7.006, 2.261, 11.607], [1.703, 10.051, 6.065], [0.612, 9.571, 10.632], [5.069, 8.136, 12.212], [8.697, 5.672, 11.34], [7.266, 4.825, 11.577], [5.318, 7.782, 7.393], [0.31, 5.913, 6.844], [3.46, 8.271, 5.718], [9.811, 8.517, 14.354], [8.858, 8.914, 8.544], [5.643, 9.071, 8.326], [3.4, 8.145, 10.244], [2.117, 8.838, 8.144], [7.311, 4.863, 5.055], [4.976, 3.59, 5.003], [1.847, 2.175, 7.347], [2.095, 8.552, 6.545], [9.507, 7.557, 9.132], [8.983, 6.236, 12.821], [7.612, 0.572, 9.652], [9.296, 1.217, 5.885], [10.009, 4.783, 10.944], [3.269, 3.946, 9.003], [4.357, 10.012, 8.644], [9.771, 6.56, 7.87], [8.508, 6.755, 10.145], [6.4, 3.652, 7.836], [5.002, 7.804, 5.793], [8.697, 2.614, 5.309], [0.302, 8.083, 9.976], [8.28, 0.032, 5.336], [10.098, 0.142, 9.972], [3.545, 10.434, 12.85], [4.6, 5.988, 10.484], [8.926, 0.03, 8.857], [7.197, 0.664, 11.238], [2.222, 4.778, 11.191], [6.719, 10.214, 5.74], [3.318, 1.574, 5.482], [5.481, 2.404, 7.265], [0.644, 9.279, 12.194], [0.743, 9.073, 13.814], [8.514, 4.124, 5.867], [2.04, 10.288, 10.224], [6.064, 8.851, 5.115], [6.347, 3.584, 10.999], [5.845, 9.937, 14.016], [1.253, 4.799, 7.577], [4.839, 7.596, 10.689], [6.208, 0.882, 22.678], [0.896, 6.13, 19.063], [7.672, 0.879, 24.071], [9.659, 4.866, 15.109], [10.072, 2.672, 20.75], [0.954, 4.382, 22.682], [0.955, 7.886, 22.678], [0.957, 0.885, 22.688], [8.93, 7.895, 22.481], [3.719, 6.136, 24.437], [7.557, -0.808, 20.6], [2.446, 1.821, 15.925], [7.526, 3.961, 18.54], [6.525, 2.627, 24.5], [3.682, 7.896, 22.482], [0.878, -0.884, 19.173], [7.499, 2.633, 20.67], [3.717, 2.634, 24.448], [5.095, 6.13, 22.972], [7.677, 4.379, 24.07], [4.781, 6.126, 20.778], [1.28, 6.134, 24.49], [8.933, 0.883, 22.489], [5.089, -0.868, 22.97], [6.037, 2.628, 19.158], [4.861, 8.11, 18.814], [3.494, -1.087, 16.044], [10.339, -0.865, 22.973], [2.286, 2.625, 20.556], [8.68, 7.889, 20.372], [3.568, 7.861, 20.349], [6.53, 6.13, 24.496], [3.469, 4.408, 20.368], [6.138, -0.835, 19.107], [7.677, 7.883, 24.067], [3.39, 0.872, 20.448], [7.999, 5.912, 16.79], [0.011, 2.644, 17.084], [2.427, 4.382, 24.067], [6.204, 7.881, 22.682], [2.426, 0.883, 24.076], [8.965, 2.634, 24.444], [2.08, 4.307, 18.653], [1.273, -0.868, 24.5], [10.035, 4.479, 18.817], [2.305, 6.112, 20.499], [7.614, 6.128, 20.308], [7.19, 7.749, 14.98], [8.964, -0.869, 24.446], [10.104, 6.105, 20.81], [4.822, 2.65, 20.833], [8.65, 4.392, 20.373], [6.522, -0.868, 24.496], [7.741, 3.135, 15.804], [3.715, -0.865, 24.444], [1.276, 2.636, 24.502], [10.342, 6.135, 22.968], [8.671, 0.909, 20.378], [9.03, 4.108, 16.925], [10.341, 2.631, 22.976], [10.084, -0.898, 20.824], [8.932, 4.385, 22.484], [8.969, 6.136, 24.438], [3.684, 4.38, 22.484], [2.426, 7.886, 24.066], [3.682, 0.887, 22.49], [5.089, 2.628, 22.976], [10.119, 7.841, 18.933], [6.206, 4.378, 22.685], [0.809, 2.594, 19.103], [2.326, -0.869, 20.598], [2.133, 0.88, 18.66], [5.311, 8.459, 15.677], [0.898, 5.563, 13.91], [0.751, 2.981, 12.403], [7.349, 1.008, 18.677], [4.331, 6.593, 16.311], [1.749, 7.866, 14.288], [5.963, -0.499, 16.98], [7.542, 5.474, 14.458], [7.555, 8.213, 18.559], [2.325, 7.83, 16.518], [2.177, 7.894, 18.74], [2.589, 4.171, 14.461], [5.24, 2.346, 16.894], [4.857, -0.858, 20.849], [3.365, 4.139, 16.58], [6.167, 6.164, 18.436], [0.953, 0.103, 14.344], [10.115, 0.812, 18.949], [4.776, 0.854, 18.98], [8.252, -0.041, 12.198], [0.304, 0.802, 16.208], [9.156, 8.018, 16.712], [0.896, 6.337, 16.906], [8.667, 0.129, 15.742], [0.672, -1.051, 17.07], [2.45, 1.844, 13.561], [7.072, 1.266, 16.463], [8.005, -0.967, 13.996], [5.711, 0.04, 11.402], [3.836, 0.689, 17.016]]}, "run_times": ["melt and quench of 2 cells with the learned potential PET-MAD, 64 runs (174 atoms): 2,218 to 4,965 s each on 4 vCPUs (AMD EPYC, Intel Xeon).", "r²SCAN relaxation, 128 runs (174 atoms): 149 to 1,180 s each on 16 vCPUs (AMD EPYC, Intel Xeon).", "HSE06 single point, 4 runs (174 atoms): 470 to 795 s each on 16 vCPUs (AMD EPYC, Intel Xeon)."]}